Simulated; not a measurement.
{"material": "Fm-3m AcH₂(111) on Pmmn RuB₂(100)", "family": "joints between two conductors", "design": {"substrate": "RuB2", "film": "AcH2", "fit": 1}, "method": "One abrupt interface between two stoichiometric slabs in vacuum, at 0 K, with the film strained to the substrate. Indices are on the axes of each space group's standard setting. Each crystal was relaxed beforehand in r²SCAN+rVV10 in VASP. The learned potential PET-MAD ranked its faces and endings, and with D3 chose the arrangement, and but for magnetic metals and some other magnets set the film's thinning and inner displacements and each slab's far face, which DFT holds as they are. r²SCAN+rVV10 in our DFT code (PAW, 480 eV, dipole correction) relaxed up to 6 Å on each side of the interface, and the same atoms of each slab alone, for up to three pairs of endings. The values are those of the pair with the highest work of separation less the cost of its two cuts, which is the potential's less what the bare slabs gain in DFT.", "check_against_measurements": {"summary": "The works were compared with published values for 30 pairs. The 6 pairs of solid elements, whose values rest on estimated surface energies, were 0.27 J/m² off (root mean square), but the 24 of a metal on a carbide, nitride or boride, mostly measured as liquid drops and then raised by 28% (the median by which the solid metals' calculated surface energies exceed their liquids' measured surface tensions), were 1.3 J/m² too high on average, and their differences hardly beat predicting none (1.15 against 1.26 J/m²). The work functions of 41 faces, nearly all of elements, were 0.31 eV off, and 0.11 eV too low on average. Works between other compounds, and the distance, are unchecked. About a fifth of the library was added after this comparison: most of its magnets, ordered alloys and semimetals, every crystal of over 24 atoms, and those with Pr, Nd or a noble gas.", "properties": {"work of separation": {"bar": "missed, with an error in a change of 1.18 J/m², against a bar of 0.45 and 1.44 for predicting no change", "least_change_taken_as_resolved": "1.45 J/m²"}, "contact potential": {"bar": "missed, with an error in a change of 0.41 eV, against a bar of 0.30 and 0.82 for predicting no change", "least_change_taken_as_resolved": "0.45 eV"}}}, "warnings": ["Nothing tests how far the two crystals would react in time, or whether this interface could be grown. Other faces, endings or oxygen contents can give very different values."], "caution": "Some of these results are doubtful; see the notes after them.", "substrate": {"formula": "RuB2", "space_group": "Pmmn", "lattice_lengths_A": [2.861, 4.645, 4.038], "face": "(100)", "cells_in_the_ending": 1, "outer_planes_before_relaxing": "RuB₂, RuB₂ at 1.4 Å, RuB₂ at 2.9 Å", "on_the_relaxed_bare_face": "each element's outermost atom lies at a depth of 0.0 Å for B and 0.2 Å for Ru", "bare_work_function_eV": 5.18}, "film": {"formula": "AcH2", "space_group": "Fm-3m", "lattice_lengths_A": [5.901, 5.901, 5.901], "face": "(111)", "cells_in_the_ending": 1, "outer_planes_before_relaxing": "H, Ac at 0.9 Å, H at 1.7 Å", "on_the_relaxed_bare_face": "each element's outermost atom lies at a depth of 0.0 Å for H and 1.0 Å for Ac", "note": "The lattice lengths are the unstrained crystal's, and the bare levels the strained film's.", "bare_work_function_eV": 2.48}, "fit": "4 cells of AcH₂(111) on 3 of RuB₂(100), with [10-1] along [001], in 56.3 Å² and 120 atoms; the film is strained by −3.2% and −3.6% in the plane and +2.0% along its normal", "values": {"work_of_separation_J_per_m2": 2.49, "shortest_distance_across_A": 1.29, "contact_potential_eV": -2.69}, "standard_errors": {}, "definitions": {"work_of_separation_J_per_m2": "The energy to part the interface into two relaxed slabs, with the film still strained.", "shortest_distance_across_A": "The shortest distance between an atom of the substrate and one of the film.", "contact_potential_eV": "The film's work function less the substrate's, on the bare faces that join."}, "search": ["the learned potential PET-MAD, with D3's dispersion, relaxed 32 placings, and has a work of separation of 2.49 J/m² for this one", "RuB₂ ends, before relaxing and in one cell of its face, in RuB₂, RuB₂ at 1.4 Å, RuB₂ at 2.9 Å", "AcH₂ ends, before relaxing and in one cell of its face, in H, Ac at 0.9 Å, H at 1.7 Å"], "other_endings": [], "bonding": "shortest distance across 1.29 Å (H–B, the film's atom first); contacts within 1.17 times their covalent radii and 0.7 Å of both atoms' shortest: H–B 1.8 per nm² at 1.29 Å, H–Ru 1.8 per nm² at 1.77 Å, Ac–B 16.0 per nm² at 2.75–3.48 Å, Ac–Ru 5.3 per nm² at 2.87–3.67 Å", "structure": {"cell_A": [[4.038, 0.0, 0.0], [0.0, 13.935, 0.0], [0.0, 0.0, 38.4]], "symbols": "Ru B B Ru B B Ru B B Ru B B Ru B B Ru B B Ru B B Ru B B Ru B B Ru B B Ru B B Ru B B Ru B B Ru B B Ru B B Ru B B Ru B B Ru B B Ru B B Ru B B Ru B B Ru B B Ru B B Ru B B H Ac H H Ac H H Ac H H Ac H H Ac H H Ac H H Ac H H Ac H H Ac H H Ac H H Ac H H Ac H H Ac H H Ac H H Ac H H Ac H", "substrate_atoms": 72, "positions_from_the_learned_potential_A": [[3.46, 0.0, 7.51], [1.49, 3.81, 7.45], [1.48, 0.85, 7.44], [0.66, 2.33, 8.7], [2.62, 3.22, 8.73], [2.62, 1.43, 8.74], [3.45, 0.0, 10.25], [1.49, 3.74, 10.19], [1.49, 0.91, 10.19], [0.62, 2.32, 11.62], [2.58, 3.24, 11.63], [2.58, 1.41, 11.63], [3.4, 13.92, 13.1], [1.45, 3.74, 13.04], [1.45, 0.9, 13.04], [0.57, 2.32, 14.38], [2.52, 3.23, 14.5], [2.51, 1.41, 14.5], [3.3, 13.93, 16.04], [1.38, 3.75, 15.91], [1.35, 0.89, 15.92], [0.44, 2.33, 17.1], [2.43, 3.22, 17.35], [2.43, 1.49, 17.28], [3.46, 4.65, 7.51], [1.49, 8.45, 7.45], [1.48, 5.49, 7.44], [0.66, 6.97, 8.7], [2.62, 7.87, 8.73], [2.62, 6.07, 8.74], [3.45, 4.65, 10.25], [1.49, 8.38, 10.19], [1.49, 5.55, 10.19], [0.62, 6.97, 11.62], [2.58, 7.88, 11.63], [2.58, 6.05, 11.63], [3.41, 4.65, 13.09], [1.46, 8.38, 13.06], [1.45, 5.56, 13.05], [0.57, 6.98, 14.4], [2.53, 7.89, 14.54], [2.53, 6.08, 14.49], [3.32, 4.65, 16.01], [1.39, 8.38, 15.98], [1.35, 5.54, 15.88], [0.48, 6.95, 17.16], [2.48, 7.9, 17.56], [2.47, 6.24, 17.05], [3.46, 9.29, 7.51], [1.49, 13.1, 7.45], [1.48, 10.14, 7.44], [0.66, 11.62, 8.7], [2.62, 12.51, 8.73], [2.62, 10.72, 8.74], [3.45, 9.29, 10.25], [1.49, 13.03, 10.19], [1.49, 10.2, 10.19], [0.62, 11.61, 11.62], [2.58, 12.53, 11.63], [2.58, 10.7, 11.63], [3.41, 9.29, 13.1], [1.45, 13.01, 13.06], [1.46, 10.21, 13.06], [0.56, 11.59, 14.44], [2.51, 12.5, 14.5], [2.52, 10.69, 14.53], [3.34, 9.3, 16.07], [1.33, 13.05, 15.9], [1.4, 10.2, 15.98], [0.46, 11.63, 17.23], [2.46, 12.34, 17.04], [2.44, 10.66, 17.48], [0.49, 6.98, 30.96], [0.49, 9.31, 30.12], [2.51, 8.15, 29.26], [0.49, 9.3, 27.66], [2.51, 8.14, 26.75], [0.49, 6.99, 25.85], [2.5, 8.14, 24.21], [0.49, 7.0, 23.32], [0.48, 9.31, 22.34], [0.51, 7.05, 20.78], [0.42, 9.31, 19.49], [2.46, 8.17, 18.83], [2.51, 3.5, 30.96], [2.51, 5.82, 30.12], [0.49, 4.66, 29.26], [2.51, 5.82, 27.66], [0.49, 4.66, 26.75], [2.51, 3.5, 25.85], [0.48, 4.66, 24.21], [2.51, 3.51, 23.42], [2.51, 5.82, 22.39], [2.52, 3.5, 20.92], [2.54, 5.79, 19.78], [0.52, 4.65, 19.78], [0.49, 0.01, 30.96], [0.49, 2.34, 30.12], [2.51, 1.18, 29.26], [0.49, 2.33, 27.66], [2.51, 1.18, 26.75], [0.49, 0.02, 25.85], [2.5, 1.17, 24.21], [0.49, 13.93, 23.38], [0.49, 2.34, 22.54], [0.49, 13.87, 20.82], [0.51, 2.33, 19.97], [2.52, 1.14, 19.67], [2.51, 10.46, 30.96], [2.51, 12.79, 30.12], [0.49, 11.63, 29.26], [2.51, 12.78, 27.66], [0.49, 11.63, 26.75], [2.51, 10.47, 25.85], [0.48, 11.62, 24.21], [2.5, 10.46, 23.3], [2.5, 12.8, 22.39], [2.48, 10.4, 20.74], [2.51, 12.75, 19.83], [0.49, 11.75, 18.97]], "relaxed_positions_A": [[3.46, 0.0, 7.51], [1.49, 3.81, 7.45], [1.48, 0.85, 7.44], [0.66, 2.33, 8.7], [2.62, 3.22, 8.73], [2.62, 1.43, 8.74], [3.45, 0.0, 10.25], [1.49, 3.74, 10.19], [1.49, 0.91, 10.19], [0.62, 2.32, 11.62], [2.58, 3.24, 11.63], [2.58, 1.41, 11.63], [3.43, 13.93, 13.11], [1.46, 3.73, 13.06], [1.46, 0.92, 13.07], [0.58, 2.32, 14.43], [2.53, 3.24, 14.52], [2.53, 1.41, 14.53], [3.38, 13.97, 16.04], [1.4, 3.74, 15.96], [1.42, 0.94, 16.0], [0.48, 2.35, 17.21], [2.47, 3.19, 17.35], [2.45, 1.45, 17.49], [3.46, 4.65, 7.51], [1.49, 8.45, 7.45], [1.48, 5.49, 7.44], [0.66, 6.97, 8.7], [2.62, 7.87, 8.73], [2.62, 6.07, 8.74], [3.45, 4.65, 10.25], [1.49, 8.38, 10.19], [1.49, 5.55, 10.19], [0.62, 6.97, 11.62], [2.58, 7.88, 11.63], [2.58, 6.05, 11.63], [3.43, 4.65, 13.1], [1.47, 8.37, 13.07], [1.46, 5.57, 13.06], [0.59, 6.98, 14.42], [2.55, 7.89, 14.54], [2.54, 6.06, 14.51], [3.38, 4.64, 16.03], [1.45, 8.37, 16.02], [1.39, 5.55, 15.91], [0.52, 6.94, 17.19], [2.49, 7.89, 17.57], [2.5, 6.2, 17.12], [3.46, 9.29, 7.51], [1.49, 13.1, 7.45], [1.48, 10.14, 7.44], [0.66, 11.62, 8.7], [2.62, 12.51, 8.73], [2.62, 10.72, 8.74], [3.45, 9.29, 10.25], [1.49, 13.03, 10.19], [1.49, 10.2, 10.19], [0.62, 11.61, 11.62], [2.58, 12.53, 11.63], [2.58, 10.7, 11.63], [3.43, 9.29, 13.1], [1.46, 13.01, 13.07], [1.47, 10.21, 13.07], [0.6, 11.6, 14.45], [2.55, 12.52, 14.52], [2.55, 10.69, 14.53], [3.42, 9.3, 16.02], [1.39, 13.07, 15.91], [1.45, 10.19, 15.97], [0.55, 11.64, 17.22], [2.56, 12.37, 17.05], [2.52, 10.67, 17.45], [0.49, 7.01, 30.93], [0.49, 9.33, 30.09], [2.51, 8.17, 29.23], [0.49, 9.33, 27.63], [2.51, 8.17, 26.72], [0.49, 7.01, 25.82], [2.5, 8.17, 24.18], [0.48, 7.03, 23.27], [0.48, 9.32, 22.23], [0.49, 7.07, 20.72], [0.45, 9.33, 19.52], [2.48, 8.22, 18.82], [2.51, 3.52, 30.93], [2.51, 5.85, 30.09], [0.49, 4.69, 29.23], [2.51, 5.84, 27.63], [0.49, 4.69, 26.72], [2.51, 3.53, 25.82], [0.48, 4.68, 24.18], [2.51, 3.54, 23.36], [2.5, 5.87, 22.38], [2.51, 3.51, 20.8], [2.51, 5.77, 19.83], [0.5, 4.67, 20.83], [0.49, 0.04, 30.93], [0.49, 2.37, 30.09], [2.51, 1.21, 29.23], [0.49, 2.36, 27.63], [2.51, 1.2, 26.72], [0.49, 0.05, 25.82], [2.5, 1.2, 24.18], [0.48, 13.96, 23.29], [0.49, 2.39, 22.6], [0.51, 13.88, 20.76], [0.5, 2.32, 20.08], [2.52, 1.18, 21.27], [2.51, 10.49, 30.93], [2.51, 12.82, 30.09], [0.49, 11.66, 29.23], [2.51, 12.81, 27.63], [0.49, 11.65, 26.72], [2.51, 10.5, 25.82], [0.48, 11.65, 24.18], [2.5, 10.49, 23.21], [2.5, 12.78, 22.34], [2.47, 10.49, 20.65], [2.53, 12.9, 19.78], [0.51, 11.81, 18.98]], "largest_force_eV_per_A": 0.071}, "notes_on_the_results": {"warnings": ["The joined cell has rearranged, moving an atom of H in AcH₂ by 2.4 Å, and another search could end elsewhere."]}, "run_times": ["structure search with the learned potential PET-MAD and D3 (120 atoms): 185 s on 16 vCPUs (AMD EPYC).", "r²SCAN+rVV10 relaxation of a slab in our DFT code, 2 runs (48 to 120 atoms): 177 to 1,274 s each on 16 vCPUs (Intel Xeon).", "r²SCAN+rVV10 single point of a slab in our DFT code, 2 runs (48 to 120 atoms): 67 to 248 s each on 16 vCPUs (AMD EPYC).", "r²SCAN+rVV10 relaxation of a slab in our DFT code (72 atoms): 75 s on 16 vCPUs (AMD EPYC).", "r²SCAN+rVV10 single point of a slab in our DFT code (72 atoms): 44 s on 16 vCPUs (Intel Xeon)."]}